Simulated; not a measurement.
{"formula": "ZrIrBi", "space_group": "F-43m", "property": "Mössbauer parameters", "of": {"nucleus": "193Ir"}, "method": {"name": "r²SCAN", "program": "dft", "known_error": "In our tests its isomer shifts missed 7 measured ones by 0.12 mm/s on average, of a range of 2.5, but none was in an alloy."}, "notes": ["The parameters are for atoms at rest. They are calculated with harder PAW data than usual. Velocities are for the γ ray of 73 keV.", "The isomer shift is against Ir metal, from the density at the nucleus by a straight line that is fitted to the measured shifts of 7 sites. So few sites make the known error itself unsure, and five of them are complex ions, which we calculated in salts of our own choice.", "The values leave out spin–orbit coupling.", "The remaining notes are on the crystal's structure and ground state.", "Without spin–orbit coupling, the gap in r²SCAN of a compound of Pb, Bi or Po can be far wider than the real one, as it is in PbTe and Bi₂Te₃.", "With spin–orbit coupling a gap in r²SCAN is usually too narrow, so it needn't be nearer the real one than the gap without."], "values": {"sites": {"Ir": {"isomer_shift_mm_per_s": 0.26, "quadrupole_splitting_mm_per_s": 0}}}, "structure": {"cell": {"a": 6.443}, "sites": [["Zr", "4a", 0, 0, 0], ["Ir", "4c", 0.25, 0.25, 0.25], ["Bi", "4b", 0.5, 0.5, 0.5]], "relaxed_in": "r²SCAN", "starting_structure": "a calculated one, made by putting other elements into a structure from the Materials Project or the Crystallography Open Database and relaxing it with the learned potential PET-OMat"}, "ground_state": {"method": "r²SCAN", "program": "dft", "energy_above_hull_meV_per_atom": 0, "magnetic_order": "none"}, "notes_on_the_results": {"notes": ["By Löwdin's projections, Ir's d orbitals hold 8.18 electrons. These counts move charge from anions to cations, so they compare only between sites with like neighbours, and to about 0.03 electron."]}, "run_times": {"this_property": ["r²SCAN single point with electric field gradients (3 atoms, 8×8×8 k-mesh, 800 eV cutoff): 5 s on 4 vCPUs (AMD EPYC).", "r²SCAN single point (3 atoms, 8×8×8 k-mesh): 4 s on 4 vCPUs (AMD EPYC).", "Together these used 36 vCPU-seconds."]}}